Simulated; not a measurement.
{"formula": "AgZnF3", "space_group": "R-3", "property": "phonon spectrum", "method": {"name": "harmonic phonons by finite displacements in r²SCAN", "program": "The DFT code for the forces and phonopy 4.13 for the interpolation, with our own scripts for the force constants and sums", "known_error": "In our tests of r²SCAN on insulators without moments, the highest optical frequency at Γ, without any longitudinal shift, was typically 1.3% from the measured one (91 crystals) and the entropy at 298 K 1.2% (62), with nine in ten within about 6 and 4%, but one soft polar mode was 30% too low."}, "notes": ["The force constants are from frozen waves at 4 distinct wavevectors, on a superlattice that is at least 10 Å across.", "The LO–TO splitting is from Born charges and ε∞ found by perturbation theory with r²SCAN.", "The optical frequencies at Γ are without the shift of the longitudinal modes.", "The sums over the modes are given whether or not the crystal survives to each temperature, and leave out anharmonicity and thermal expansion.", "An instability between the calculated wavevectors could be missed, as could a weak one to a uniform strain.", "The Debye temperature is that of a Debye spectrum with the same mean frequency, and can lie far from the usual one, which rests on the sound waves.", "The dispersion's lines are in the reciprocal axes of the conventional cell, and run from Γ up to the wave that doubles the primitive cell. A point with * is interpolated, which is least sure for the lowest branches, and can make a real mode imaginary. At ζ = 0 the longitudinal modes have their shift for that direction.", "Wavevectors q are in the reciprocal axes of the conventional cell.", "The remaining notes are on the crystal's structure and ground state.", "r²SCAN puts Cu's and Ag's filled d levels too high, so such a compound's gap is typically 1 to 2 eV too narrow, and can close."], "values": {"has_imaginary_modes": false, "highest_frequency_cm-1": 446, "optical_frequencies_at_gamma_cm-1": [72, 72, 74, 94, 94, 122, 122, 122, 124, 165, 165, 183, 208, 218, 218, 235, 235, 257, 257, 324, 325, 325, 359, 394, 394, 419, 438], "highest_longitudinal_frequency_at_gamma_cm-1": 446, "frequencies_at_zone_boundary_cm-1": {"q = (1/2, 0, 1/2)": [26, 44, 45, 59, 76, 78, 90, 104, 114, 136, 138, 155, 158, 172, 186, 187, 205, 216, 244, 257, 277, 298, 306, 335, 338, 367, 401, 410, 429, 431], "q = (0, 0, 3/2)": [30, 30, 57, 57, 59, 89, 89, 112, 120, 122, 128, 128, 170, 170, 193, 197, 217, 217, 242, 242, 260, 260, 330, 330, 362, 385, 385, 407, 438, 446], "q = (0, 1/2, 1)": [31, 45, 48, 54, 56, 71, 85, 107, 122, 143, 144, 147, 157, 173, 180, 184, 195, 226, 236, 271, 289, 298, 321, 342, 345, 373, 376, 407, 427, 427]}, "dispersion_cm-1": {"(ζ, 0, 0)": {"ζ = 0": [0, 0, 0, 72, 72, 74, 94, 103, 122, 122, 122, 124, 165, 180, 183, 208, 218, 218, 235, 235, 257, 277, 324, 325, 359, 394, 394, 418, 419, 438], "ζ = 3/4*": [30, 35, 54, 64, 67, 76, 88, 102, 120, 124, 133, 142, 165, 177, 188, 195, 207, 219, 241, 259, 261, 286, 326, 337, 358, 365, 392, 407, 431, 434], "ζ = 3/2": [31, 45, 48, 54, 56, 71, 85, 107, 122, 143, 144, 147, 157, 173, 180, 184, 195, 226, 236, 271, 289, 298, 321, 342, 345, 373, 376, 407, 427, 427]}, "(ζ, ζ, 0)": {"ζ = 0": [0, 0, 0, 72, 72, 74, 94, 103, 122, 122, 122, 124, 165, 180, 183, 208, 218, 218, 235, 235, 257, 277, 324, 325, 359, 394, 394, 418, 419, 438], "ζ = 1/3*": [40, 43, 52, 57, 63, 79, 85, 104, 107, 130, 146, 153, 162, 167, 191, 195, 197, 218, 235, 264, 274, 311, 326, 327, 340, 374, 384, 409, 426, 430], "ζ = 1/2": [31, 45, 48, 54, 56, 71, 85, 107, 122, 143, 144, 147, 157, 173, 180, 184, 195, 226, 236, 271, 289, 298, 321, 342, 345, 373, 376, 407, 427, 427]}, "(0, 0, ζ)": {"ζ = 0": [0, 0, 0, 72, 72, 74, 94, 94, 122, 122, 124, 154, 165, 165, 183, 210, 218, 218, 235, 235, 257, 257, 325, 325, 359, 394, 394, 407, 438, 446], "ζ = 3/4*": [20, 20, 54, 67, 67, 77, 89, 89, 122, 125, 125, 145, 169, 169, 187, 204, 217, 217, 238, 238, 260, 260, 327, 327, 360, 390, 390, 407, 438, 446], "ζ = 3/2": [30, 30, 57, 57, 59, 89, 89, 112, 120, 122, 128, 128, 170, 170, 193, 197, 217, 217, 242, 242, 260, 260, 330, 330, 362, 385, 385, 407, 438, 446]}}, "density_of_states": {"bin_width_cm-1": 25, "percent_of_modes": [1, 7, 10, 6, 7, 8, 6, 9, 6, 4, 5, 3, 4, 6, 4, 5, 4, 6]}, "mean_frequency_cm-1": 209, "mean_frequency_by_element_cm-1": {"Ag": 78, "Zn": 188, "F": 260}, "debye_temperature_of_the_mean_frequency_K": 401, "widest_gap_cm-1": 8, "branch_groups": [{"branches": 18, "range_cm-1": [0, 226], "kinetic_energy_percent": {"F": 41, "Ag": 33, "Zn": 25}}, {"branches": 12, "range_cm-1": [234, 446], "kinetic_energy_percent": {"F": 88, "Zn": 12}}], "zero_point_energy_meV_per_atom": 38.9, "vibrational_free_energy_meV_per_atom": {"50 K": 38, "100 K": 34, "200 K": 16, "298 K": -13, "600 K": -141, "1000 K": -369}, "vibrational_entropy_J_per_K_mol_atoms": {"50 K": 4.6, "100 K": 11.5, "200 K": 23.3, "298 K": 31.8, "600 K": 48.2, "1000 K": 60.8}, "isochoric_heat_capacity_J_per_K_mol_atoms": {"50 K": 6.9, "100 K": 13.4, "200 K": 20.1, "298 K": 22.4, "600 K": 24.3, "1000 K": 24.7}, "isochoric_specific_heat_at_298_K_J_per_g_K": 0.487, "mean_on_site_force_constant_N_per_m": {"Ag": 53, "Zn": 177, "F": 90}, "rms_displacement_along_one_axis_at_298_K_Å": {"Ag": 0.155, "Zn": 0.126, "F": 0.152}, "rms_displacement_along_one_axis_at_0_K_Å": {"Ag": 0.051, "Zn": 0.047, "F": 0.07}, "rms_displacement_by_axis_at_298_K_Å": {"Ag": {"c": 0.138, "perpendicular to c": 0.162}, "Zn": {"c": 0.139, "perpendicular to c": 0.12}, "F": {"c": 0.158, "perpendicular to c": 0.148}}}, "structure": {"cell": {"a": 5.384, "c": 16.433}, "sites": [["Ag", "6c", 0, 0, 0.1438], ["Zn", "6c", 0, 0, 0.3402], ["F", "18f", 0.01, 0.3873, 0.9305]], "relaxed_in": "r²SCAN", "starting_structure": "a calculated one from the Alexandria database"}, "ground_state": {"method": "r²SCAN", "program": "dft", "energy_above_hull_meV_per_atom": 27, "magnetic_order": "none"}, "notes_on_the_results": {"notes": ["The zone's boundary is listed only where a wave doubles the cell. The softest mode there has 54% of its kinetic energy on Ag, 27% on F and 18% on Zn, and moves the atoms mostly perpendicular to c. F moves furthest.", "The remaining notes are on the crystal's structure and ground state.", "The crystal lies 27 meV per atom above another structure of this formula, one built by analogy in space group R-3c."]}, "run_times": {"this_property": ["r²SCAN single point, 11 runs (10 atoms, 200 k-points): 7 to 47 s each on 4 vCPUs, summing to 3.0 min.", "r²SCAN single point, 37 runs (20 atoms, 100 k-points): 9 to 50 s each on 16 vCPUs, summing to 11 min.", "r²SCAN DFPT permittivity and Born charges with their ground state (10 atoms, 100 k-points, further k-points of its own for the field's response): 23 s on 16 vCPUs (Intel Xeon).", "phonopy, phonon spectrum and thermal properties from given force constants (10 atoms): 4 s on 4 vCPUs (AMD EPYC).", "phonopy, phonon density of states from given force constants (10 atoms): 3 s on 4 vCPUs (AMD EPYC).", "phonopy, phonon dispersion from given force constants (10 atoms): 1 s on 4 vCPUs (AMD EPYC).", "Together these used 3.3 vCPU-hours."]}}